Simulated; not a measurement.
{"formula": "BaTcO3", "space_group": "P6_3/mmc", "property": "magnetic ordering temperature, exchange couplings and magnons", "method": {"name": "r²SCAN linear response, with a classical Monte Carlo", "program": "The DFT code and UppASD 6.0.2", "known_error": "On insulators it came within a fifth of the measured ordering temperature for 10 of 16 in our first test, but within a quarter for only 3 of 11 in a second, where it gave 0.5 to 5 times the measured one."}, "notes": ["The spins are turned slightly, with all the electrons free to relax, and the energy is mapped on E = −Σ J e·e over pairs of unit vectors, so a positive J favours parallel spins.", "The magnons are from linear spin-wave theory without anisotropy.", "The response is on a k-mesh of 50 points, with 312 empty bands and a smearing of 0.05 eV.", "Moments on 4d and 5d elements, here Tc, often shrink when they're turned far, which this model leaves out. Of the insulators on which we first tested this response against measurement, only one had such spins.", "The Curie–Weiss temperature is much rougher than an ordering temperature, and can have the wrong sign where couplings compete.", "A coupling's neighbours are the number of such pairs that an atom of its first site has, on average.", "With the same couplings, quantum spins S would have mean-field and Curie–Weiss temperatures (S + 1)/S times as large as these classical ones.", "An element's sites are numbered as they come in the structure.", "The remaining notes are on the crystal's structure and ground state.", "r²SCAN can choose the wrong magnetic order, or give one to a crystal that really has none."], "caution": "The crystal's structure or ground state is in some doubt; see the notes after the results.", "structure": {"cell": {"a": 5.773, "c": 14.093}, "sites": [["Ba", "2b", 0, 0, 0.25], ["Ba", "4f", "1/3", "2/3", 0.0921], ["Tc", "2a", 0, 0, 0], ["Tc", "4f", "1/3", "2/3", 0.6583], ["O", "6h", 0.5109, 0.0218, 0.25], ["O", "12k", 0.1654, 0.3308, 0.5807]], "relaxed_in": "r²SCAN", "starting_structure": "a calculated one from the Materials Project"}, "values": {"neel_temperature_K": 806, "mean_field_temperature_K": 1230, "curie_weiss_temperature_K": -1090, "model_keeps_the_order": true, "magnon_bandwidth_meV": 298, "fastest_magnon_speed_km_per_s": 96, "mean_spins_with_what_they_induce_μB": {"Tc1": 2.43, "Tc2": 2.37}, "chief_couplings": [{"pair": "Tc2–Tc2", "distance_Å": 2.59, "neighbours": 1, "spins": "opposed", "J_meV": -124.7}, {"pair": "Tc2–Tc2", "distance_Å": 5.57, "neighbours": 3, "spins": "parallel", "J_meV": 3.5}, {"pair": "Tc1–Tc2", "distance_Å": 4.01, "neighbours": 6, "spins": "opposed", "J_meV": -53.8}, {"pair": "Tc1–Tc2", "distance_Å": 5.86, "neighbours": 6, "spins": "parallel", "J_meV": 1.2}, {"pair": "Tc1–Tc1", "distance_Å": 5.77, "neighbours": 6, "spins": "parallel", "J_meV": 3.4}]}, "ground_state": {"method": "r²SCAN", "program": "dft", "energy_above_hull_meV_per_atom": 0, "magnetic_order": "antiferromagnetic"}, "notes_on_the_results": {"notes": ["In this calculation it is an insulator.", "All of one atom's couplings add up to: Tc1 +352, Tc2 +299 meV. In such a sum each counts as positive where it favours this order. The model fades them out between 7 and 14 Å, and each sum is of the faded ones, though the chief couplings are given whole. In the model, parallel spins lie 300 meV per spin above this order, with the structure held.", "In the model this order is stable against every small turn, so no spiral, canting or other order lies lower.", "The remaining notes are on the crystal's structure and ground state.", "Without a U, the gap in r²SCAN of a compound with moments on an open d shell can be several times too narrow."]}, "run_times": {"this_property": ["r²SCAN single point (30 atoms, 50 k-points, spin-polarised, light settings): 10 s on 16 vCPUs (AMD EPYC).", "r²SCAN single point with exchange couplings (30 atoms, 50 k-points, spin-polarised): 4.5 min on 16 vCPUs (AMD EPYC).", "UppASD, classical Heisenberg Monte Carlo temperature scan with the model's ground state and spin waves (6 spins and 504 couplings per cell, supercells of some thousands of spins): 19 s on 16 vCPUs (AMD EPYC).", "Together these used 80 vCPU-minutes."]}}